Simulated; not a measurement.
{"formula": "Ca5Pa3N8", "space_group": "R-3m", "property": "electric field gradients and quadrupole couplings", "method": {"name": "r²SCAN", "program": "dft", "known_error": "In our tests on 74 crystals, none a known magnet or with a U, 83 quadrupole couplings lay typically 10% from the measured ones, but small ones can be far off, and in four salts with nearly degenerate d orbitals Fe's Mössbauer splittings were mostly 1.6 to 3 times too large."}, "notes": ["The gradients are for atoms at rest. Vzz is the tensor's principal value of largest size. A coupling is the size of eQVzz/h, for the isotope's tabulated quadrupole moment Q (Stone, IAEA, INDC(NDS)-0833, 2021). A site's number counts its element's sites in the structure's order.", "Spin–orbit coupling is left out, which can move the gradients at and beside Pa. In our tests it moved some heavy elements' by next to nothing, and Bi's in Bi₂Se₃ by over half.", "The gradients are those of the magnetic state, whose order, uneven filling of the orbitals or slight distortion can give a site a gradient or an asymmetry that the structure's symmetry forbids. Where it makes a site's atoms differ, the largest is given. An NQR line leaves out the hyperfine field of that order, which would split it.", "The remaining notes are on the crystal's structure and ground state.", "Few compounds of Pa have been made, so a missing competing phase is likelier than usual.", "DFT can miss strong correlation in the 5f bands of protactinium, so the real states at the Fermi level may be quite different."], "caution": "Some of these results are doubtful; see the notes after them.", "values": {"sites": {"Ca1": {"Vzz_1e21_V_per_m2": 2.75, "asymmetry": 0.0, "isotope": "43Ca", "quadrupole_coupling_size_MHz": 2.71, "highest_NQR_line_MHz": 0.581}, "Ca2": {"Vzz_1e21_V_per_m2": -2.04, "asymmetry": 0.0, "isotope": "43Ca", "quadrupole_coupling_size_MHz": 2.02, "highest_NQR_line_MHz": 0.432}, "Ca3": {"Vzz_1e21_V_per_m2": -1.43, "asymmetry": 0.81, "isotope": "43Ca", "quadrupole_coupling_size_MHz": 1.41, "highest_NQR_line_MHz": 0.28}, "Pa": {"Vzz_1e21_V_per_m2": null}, "N1": {"Vzz_1e21_V_per_m2": 0.79, "asymmetry": 0.0, "Vzz_axis": "along c", "isotope": "14N", "quadrupole_coupling_size_MHz": 0.392, "highest_NQR_line_MHz": 0.294}, "N2": {"Vzz_1e21_V_per_m2": 0.96, "asymmetry": 0.97, "Vzz_axis": "at 51° to its shortest bond (to Pa)", "isotope": "14N", "quadrupole_coupling_size_MHz": 0.477, "highest_NQR_line_MHz": 0.472}}}, "structure": {"cell": {"a": 7.069, "c": 17.011}, "sites": [["Ca", "3a", 0, 0, 0], ["Ca", "3b", 0, 0, 0.5], ["Ca", "9d", 0.5, 0, 0.5], ["Pa", "9e", 0.5, 0, 0], ["N", "6c", 0, 0, 0.2596], ["N", "18h", 0.1554, 0.8446, 0.5946]], "relaxed_in": "r²SCAN", "starting_structure": "a calculated one from the Alexandria database"}, "ground_state": {"method": "r²SCAN", "program": "dft", "energy_above_hull_meV_per_atom": 43, "magnetic_order": "ferromagnetic", "kind_of_order_is_decided_in_this_method": false}, "notes_on_the_results": {"notes": ["In 10²¹ V/m², Vzz comes out as +39.3 (asymmetry 0.58) at Pa. That isn't given as a value, since the f shell may be partly filled, and this calculation can't be relied on for which of its orbitals are filled.", "By Löwdin's projections, N1's p orbital along the axis of Vzz holds 1.37 electrons, and the two across it 1.38 each on average; N2's p orbital along the axis of Vzz holds 1.36 electrons, and the two across it 1.39 each on average. These counts move charge from anions to cations, so they compare only between sites with like neighbours, and to about 0.03 electron. In our tests an imbalance of under 0.2 electron followed the gradient poorly.", "At Ca1, Ca2 and Ca3, a coarser mesh of k-points may change the gradient by up to a quarter, or by 0.04 × 10²¹ V/m² where it is small.", "Where the asymmetry is near 1, Vzz's sign and axis say little.", "The remaining notes are on the crystal's structure and ground state.", "The magnetic order is undecided, since no order with opposed spins was tried. DFT often gives a metal weak moments that the real one lacks, so this one's may not be real."]}, "run_times": {"this_property": ["r²SCAN single point with electric field gradients, 2 runs (16 atoms, spin-polarised): 54 s (7×7×7 k-mesh) and 69 s (9×9×9 k-mesh) on 16 vCPUs (Intel Xeon).", "r²SCAN single point (16 atoms, 7×7×7 k-mesh, spin-polarised): 38 s on 16 vCPUs (Intel Xeon).", "Together these used 43 vCPU-minutes."]}}